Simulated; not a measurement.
{"formula": "SrCaPd", "space_group": "P2_1/m", "property": "one free layer's structure and bands, and the energy to peel it off the crystal", "method": {"name": "r²SCAN+rVV10", "program": "dft", "known_error": "Layers with moments or a Hubbard U are all but untested against measurement, and in our tests of r²SCAN+rVV10 on others its exfoliation energies lay within the wide scatter of measurements for three crystals and 35% under the one measurement for a fourth, and of gapless layers only graphene has been compared, whose work function it put 0.3 eV too low."}, "notes": ["The layer's values leave out spin–orbit coupling.", "The free layer keeps the order of spins that it has within the crystal, and no other was tried.", "r²SCAN can give a metal moments that the real one lacks, so the layer's may be false, and so may the bands that it has with them.", "The layer was relaxed with about 14 Å of vacuum between its images, keeping its symmetry, and wasn't tested for distortions or unstable vibrations. Its cell is converged to about 0.3% by its stress, with any steps made between relaxations in fixed cells.", "The space group and the ground state are the bulk crystal's, as are the sizes of the errors in the later notes, though their warnings about the method hold for the layer too."], "caution": "Some of these results are doubtful; see the notes after them.", "structure": {"free_layer": {"layer_group_in_its_standard_setting": "p2_1/m11", "cell": {"a": 4.486, "b": 5.772, "gamma": 90.0}, "columns": ["element", "x", "y", "height_Å"], "atoms": [["Sr", 0.25, 0.8669, -2.503], ["Sr", 0.75, 0.1331, 2.503], ["Ca", 0.75, 0.3571, -1.111], ["Ca", 0.25, 0.6429, 1.111], ["Pd", 0.75, 0.8604, -0.363], ["Pd", 0.25, 0.1396, 0.363]], "relaxed_in": "r²SCAN+rVV10"}, "bulk_crystal": {"cell": {"a": 5.862, "b": 4.39, "c": 8.004, "beta": 100.05}, "sites": [["Sr", "2e", 0.2103, 0.25, 0.3231], ["Ca", "2e", 0.3231, 0.25, 0.8562], ["Pd", "2e", 0.8493, 0.25, 0.9576]], "relaxed_in": "r²SCAN+rVV10", "starting_structure": "a calculated one from the Alexandria database"}}, "values": {"exfoliation_energy_meV_per_Å2": 49.1, "exfoliation_energy_meV_per_atom": 211, "layer_band_gap_eV": 0.0, "layer_states_at_fermi_level_per_eV_per_atom": 0.34, "layer_work_function_eV": 2.77, "layer_magnetic_order": "ferromagnetic", "layer_net_moment_μB_per_formula_unit": 0.1, "layer_thickness_between_outermost_nuclei_Å": 5.01, "layer_strain_when_freed_percent": {"least": -1.5, "greatest": 2.2}, "layer_spacing_in_the_crystal_Å": 7.88, "shortest_contact_between_layers_Å": 4.2}, "ground_state": {"method": "r²SCAN+rVV10", "program": "dft", "energy_above_hull_meV_per_atom": 22, "magnetic_order": "ferromagnetic", "kind_of_order_is_decided_in_this_method": false}, "notes_on_the_results": {"notes": ["Those differ slightly, which adds to the error of any difference between the runs, and can by itself fail a check.", "The shortest contact between the crystal's layers is Sr–Ca, which may be partly a chemical bond, unlike those in the van der Waals crystals of our tests.", "The remaining notes are on the crystal's structure and ground state.", "The magnetic order is undecided, since no order with opposed spins was tried. DFT often gives a metal weak moments that the real one lacks, so this one's may not be real."]}, "run_times": {"this_property": ["r²SCAN+rVV10 single point, 3 runs (6 atoms, 1,170 k-points, spin-polarised): 39 to 88 s each on 16 vCPUs, summing to 3.1 min.", "r²SCAN+rVV10 single point, 2 runs (6 atoms, 130 k-points, spin-polarised, cell with vacuum): 97 s to 3.0 min each on 16 vCPUs (Intel Xeon).", "r²SCAN+rVV10 relaxation in a fixed cell, 10 runs (6 atoms, 130 k-points, cell with vacuum): from 22 s (3 steps) to 6.8 min (spin-polarised, 4 steps) on 16 vCPUs, summing to 34 min.", "r²SCAN+rVV10 single point with band energies, 3 runs (6 atoms, 130 k-points, bands at 148 k-points, spin-polarised, cell with vacuum): 2.5 to 3.6 min each on 16 vCPUs (Intel Xeon), summing to 9.0 min.", "Together these used 14 vCPU-hours."]}}